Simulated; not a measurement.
{"property": "hyperfine couplings of a paramagnetic defect, as ESR and ENDOR would see them", "host": "quartz-type GeO₂", "formula": "GeO2", "defect": "F on a site of O next to Y on a site of Ge", "symbol": "F_O–Y_Ge", "charge": -1, "spin_S": "1/2", "method": "Every coupling is calculated by DFT, and not measured, in the plane-wave PAW program VASP 6.6.1 (a patched build), with the tensors as in Szász, Hornos, Marsman and Gali (Phys. Rev. B 88, 075202). Each is under its method's name: the screened hybrid HSE06; DD-PBE0, an unscreened hybrid with a share of 1/ε∞ = 0.339 of exact exchange (with ε∞ from r²SCAN in our DFT code); the meta-GGA r²SCAN; or the GGA PBEsol. With less exact exchange a trapped carrier tends to spread further. The cell has 126 sites, on r²SCAN's lattice from our DFT code, with the Γ point alone, a cutoff of 400 eV and the PAW files F, Ge_d_GW, O and Y_sv. The starting structure and the spin came from an earlier search over sites, shapes and spins, in r²SCAN and HSE06 in our DFT code. HSE06 relaxed it at that spin, aiming at forces under 0.05 eV/Å. Each method was then made self-consistent at that one structure and spin, from HSE06's orbitals. The contact term includes VASP's perturbative term for the core's polarisation at F and O, which VASP finds with a GGA's potential in every method. It leaves out the frozen core's polarisation at Ge and Y. The calculation is scalar-relativistic, with no spin–orbit coupling, and so has no g shift and no orbital term. It has no vibrations either. Nuclear spins, moments and abundances are from EasySpin's table, after Stone (IAEA INDC(NDS)-0658 and 0650).", "lab_check": "For nuclei other than transition-metal guests' own, the method passed its check against 73 measured couplings of 45 centres: HSE06's median error in a coupling's size was 7%, with 65 within 30%. DD-PBE0's was 7%, r²SCAN's 10% and PBEsol's 19%. HSE06's median error in 16 measured quadrupole couplings' sizes was 8%, and 58 of 71 centres had the point group of their source's model. Signs weren't checked, and many of the measured values were read from abstracts or from others' tables. Another 8 measured centres have no finished calculation.", "known_error": "In tests in HSE06 on a few centres, the largest coupling of the atom with the most spin changed by up to 7% in a cell twice as large (5 centres, in SiC, AlN, Si₃N₄ and HfO₂), by up to 3% with a higher cutoff and finer grids (9 centres), and by under 1% when relaxed further (10). In the first two of those tests, weaker couplings changed by up to 11% and 6%. All of those were at the Γ point. For five more centres in smaller cells of InGaZnO₄, In₂O₃ and ZnO, three of them at a mean-value point, the higher cutoff and finer grids changed none by over 4%. In narrower gaps the spin reaches further, and the errors are larger: for Se⁺ in Si, in PBEsol, 512 sites on a mesh changed the nearest Si's coupling by about 20%, and a weaker one by over a factor of two. Each PAW file was tested on a few small radicals or free ions, against all-electron X2C in PySCF in the same functional, with the coupling's operator by our own code. Each isotope below has VASP's error in a for the worst test with s-like spin, and for the worst with pure p or d spin, whose a comes from polarisation alone, where there was such a test. Those errors are percentages of the all-electron HSE06 value, and a positive one lies on the side away from zero. With p or d spin, much of r²SCAN's and PBEsol's difference from HSE06 in a is this error in the core's treatment, so b and the atoms' spins compare the functionals more fairly. The field gradients weren't tested in that way. Quadrupole couplings of B, Zn, Ga, Ge and In may be somewhat off. Searching 61 defects again, with three times the random moves, found a lower state at 7 of their 183 stable charges (4%).", "definitions": "Couplings are for H = S·A·I, with the state's whole spin S, and include the sign of the isotope's magnetic moment. The isotropic part a is the contact term. The axial part b is half of the dipolar principal value of largest size, so an axial tensor has a + 2b along its axis and a − b across it. At g = 2, 28.0 MHz splits a line by 1 mT. Vzz is the electric field gradient's principal value of largest size, and η is |Vxx − Vyy|/|Vzz|. In the methods other than HSE06, b and Vzz are from the principal values whose axes lie nearest to HSE06's. An atom's spin is the net spin, in electrons, of all the space that is nearer to it than to any other atom, so a vacancy's is shared among its neighbours. The parts by angular momentum are those within its PAW sphere, which misses much of a diffuse orbital and can take in some of a neighbour's. Places are in Å from the defect's middle. They and the axes are in the Cartesian frame of the primitive cell below. A small v is a vacancy.", "notes": ["In the search this charge was never the lowest, at any Fermi level in the gap, so it would be seen only out of equilibrium, as after light or irradiation."], "structure_in_HSE06": {"in_words": "One F lies 0.99 Å from a 2-fold site of O, with 1 Y at 2.16 Å, 2 Ge at 2.17 to 2.77 Å and 2 O at 2.67 to 2.79 Å. One Y lies 0.38 Å from a 4-fold site of Ge, with 3 O at 2.06 to 2.09 Å and 1 F at 2.16 Å. Those two atoms are 2.16 Å apart.", "atoms_as_element_x_y_z_spin": ["F -0.82 0.65 -0.26 0.13", "Y 0.82 -0.65 0.26 0.04", "O -0.13 -2.38 0.85 0.00", "O 2.17 -0.32 1.82 0.00", "O 2.15 -1.13 -1.28 0.02", "Ge 0.38 1.72 -1.71 0.47"]}, "spin_on_all_atoms_by_element": {"HSE06": {"F": 0.13, "Ge": 0.49, "O": 0.34, "Y": 0.04}, "DD-PBE0": {"F": 0.13, "Ge": 0.5, "O": 0.33, "Y": 0.04}, "r²SCAN": {"F": 0.13, "Ge": 0.47, "O": 0.36, "Y": 0.04}, "PBEsol": {"F": 0.13, "Ge": 0.44, "O": 0.4, "Y": 0.04}}, "isotopes": {"¹⁹F": {"I": "1/2", "γ/2π_MHz/T": 40.078, "natural_abundance_percent": 100.0, "tests_on_radicals": {"with s-like spin": {"all_electron_a_in_HSE06_MHz": 999, "VASP's_error_percent": {"HSE06": -1, "r²SCAN": 7, "PBEsol": 0}}, "with pure p spin": {"all_electron_a_in_HSE06_MHz": 153, "VASP's_error_percent": {"HSE06": 32, "r²SCAN": 205, "PBEsol": 59}}, "VASP's_error_in_b_in_HSE06_percent": 1}}, "⁸⁹Y": {"I": "1/2", "γ/2π_MHz/T": -2.095, "natural_abundance_percent": 100.0, "tests_on_radicals": {"with pure d spin": "none", "with s-like spin": {"all_electron_a_in_HSE06_MHz": -782, "VASP's_error_percent": {"HSE06": 3, "r²SCAN": 4, "PBEsol": 3}}, "VASP's_error_in_b_in_HSE06_percent": 8}}, "⁷³Ge": {"I": "9/2", "γ/2π_MHz/T": -1.49, "Q_barn": -0.19, "natural_abundance_percent": 7.73, "tests_on_radicals": {"with s-like spin": {"all_electron_a_in_HSE06_MHz": -209, "VASP's_error_percent": {"HSE06": -3, "r²SCAN": -4, "PBEsol": 0}}, "with pure p spin": {"all_electron_a_in_HSE06_MHz": -60.2, "VASP's_error_percent": {"HSE06": -12, "r²SCAN": -18, "PBEsol": 1}}, "VASP's_error_in_b_in_HSE06_percent": -1}}, "¹⁷O": {"I": "5/2", "γ/2π_MHz/T": -5.774, "Q_barn": -0.0256, "natural_abundance_percent": 0.038, "tests_on_radicals": {"with s-like spin": {"all_electron_a_in_HSE06_MHz": -275, "VASP's_error_percent": {"HSE06": 3, "r²SCAN": 15, "PBEsol": 6}}, "with pure p spin": {"all_electron_a_in_HSE06_MHz": -58.8, "VASP's_error_percent": {"HSE06": 5, "r²SCAN": 69, "PBEsol": 19}}, "VASP's_error_in_b_in_HSE06_percent": 2}}}, "about_the_shells": "No symmetry was imposed on the runs. The approximate point group has those of the crystal's operations that keep the nearby atoms within 0.07 Å (0.2 Å in a flexible network, if its bonds match), and the main spins and their couplings within 15%, in HSE06 or on a mesh if one was run. Spins and tensors are averaged over it, since the supercell and its k-point often have less symmetry than the defect. Where they split like nuclei by more than that, the group found is too low. A shell is the nuclei of one element that lie about as far from the defect's middle and whose principal values match within about 5% of the largest, by symmetry or by chance. Its values are their mean, and its place, neighbours and axis are those of one of them. Only the defect's own atoms, those with the most spin and the most strongly coupled are given, and none that lies nearly as close to the defect's image in the next cell. The values are for one frozen structure, whose spin can be gathered on fewer atoms than ESR finds. A real centre that hops or tunnels between like distortions shows their average, and one on another of the host's sites may differ.", "approximate_point_group": "C1", "shells": [{"nucleus": "¹⁹F", "count": 1, "role": "the defect's own", "place_Å": "-0.82 0.65 -0.26", "from_the_nearest_atom_with_the_most_spin_Å": 2.17, "neighbours": "1 Y at 2.16 Å and 1 Ge at 2.17 Å", "spin_on_each_atom": {"HSE06": 0.13, "DD-PBE0": 0.129, "r²SCAN": 0.128, "PBEsol": 0.126}, "spin_in_its_sphere_in_HSE06": {"s": 0.006, "p": 0.096}, "isotropic_a_MHz": {"HSE06": 596, "DD-PBE0": 634, "r²SCAN": 608, "PBEsol": 478}, "core's_part_of_a_in_HSE06_MHz": -142, "axial_b_MHz": {"HSE06": 214, "DD-PBE0": 216, "r²SCAN": 213, "PBEsol": 198}, "principal_values_in_HSE06_MHz": [1024, 384, 380], "axis_of_b_in_HSE06": "0.76 0.36 -0.54"}, {"nucleus": "⁸⁹Y", "count": 1, "role": "the defect's own", "place_Å": "0.82 -0.65 0.26", "from_the_nearest_atom_with_the_most_spin_Å": 3.11, "neighbours": "3 O at 2.06 to 2.09 Å and 1 F at 2.16 Å", "spin_on_each_atom": {"HSE06": 0.043, "DD-PBE0": 0.044, "r²SCAN": 0.04, "PBEsol": 0.04}, "spin_in_its_sphere_in_HSE06": {"s": 0.004, "p": 0.015, "d": 0.011, "f": 0.004}, "isotropic_a_MHz": {"HSE06": -22.6, "DD-PBE0": -22.6, "r²SCAN": -21.5, "PBEsol": -24.0}, "axial_b_MHz": {"HSE06": -2.78, "DD-PBE0": -2.86, "r²SCAN": -3.03, "PBEsol": -2.43}, "principal_values_in_HSE06_MHz": [-28.2, -19.9, -19.8], "axis_of_b_in_HSE06": "0.13 0.81 -0.57"}, {"nucleus": "⁷³Ge", "count": 1, "role": "the one with the most spin in HSE06", "place_Å": "0.38 1.72 -1.71", "neighbours": "3 O at 1.77 to 1.79 Å", "spin_on_each_atom": {"HSE06": 0.471, "DD-PBE0": 0.484, "r²SCAN": 0.453, "PBEsol": 0.402}, "spin_in_its_sphere_in_HSE06": {"s": 0.18, "p": 0.144, "d": 0.011}, "isotropic_a_MHz": {"HSE06": -642, "DD-PBE0": -656, "r²SCAN": -625, "PBEsol": -573}, "axial_b_MHz": {"HSE06": -17.7, "DD-PBE0": -18.6, "r²SCAN": -16.7, "PBEsol": -13.8}, "principal_values_in_HSE06_MHz": [-677, -625, -623], "axis_of_b_in_HSE06": "-0.31 0.67 -0.67", "quadrupole_coupling_eQVzz/h_MHz": {"HSE06": 22.8, "DD-PBE0": 24.3, "r²SCAN": 22.6, "PBEsol": 17.5}, "η_in_HSE06": 0.81}, {"nucleus": "¹⁷O", "count": 1, "place_Å": "1.94 2.22 -2.44", "from_the_nearest_atom_with_the_most_spin_Å": 1.79, "neighbours": "2 Ge at 1.74 to 1.79 Å", "spin_on_each_atom": {"HSE06": 0.146, "DD-PBE0": 0.144, "r²SCAN": 0.149, "PBEsol": 0.148}, "spin_in_its_sphere_in_HSE06": {"s": 0.011, "p": 0.118}, "isotropic_a_MHz": {"HSE06": -91.4, "DD-PBE0": -93.5, "r²SCAN": -98.3, "PBEsol": -85.7}, "core's_part_of_a_in_HSE06_MHz": 19.2, "axial_b_MHz": {"HSE06": -24.3, "DD-PBE0": -24.3, "r²SCAN": -24.9, "PBEsol": -23.2}, "principal_values_in_HSE06_MHz": [-140, -67.6, -66.6], "axis_of_b_in_HSE06": "0.48 0.68 -0.55", "quadrupole_coupling_eQVzz/h_MHz": {"HSE06": -6.79, "DD-PBE0": -6.84, "r²SCAN": -6.54, "PBEsol": -6.54}, "η_in_HSE06": 0.76}, {"nucleus": "¹⁷O", "count": 1, "place_Å": "-0.51 1.09 -3.11", "from_the_nearest_atom_with_the_most_spin_Å": 1.78, "neighbours": "2 Ge at 1.73 to 1.78 Å", "spin_on_each_atom": {"HSE06": 0.052, "DD-PBE0": 0.051, "r²SCAN": 0.052, "PBEsol": 0.055}, "spin_in_its_sphere_in_HSE06": {"s": 0.007, "p": 0.037}, "isotropic_a_MHz": {"HSE06": -60.1, "DD-PBE0": -59.6, "r²SCAN": -62.4, "PBEsol": -63.0}, "core's_part_of_a_in_HSE06_MHz": 5.33, "axial_b_MHz": {"HSE06": -8.26, "DD-PBE0": -8.26, "r²SCAN": -8.29, "PBEsol": -8.01}, "principal_values_in_HSE06_MHz": [-76.6, -52.1, -51.5], "axis_of_b_in_HSE06": "0.26 -0.10 0.96", "quadrupole_coupling_eQVzz/h_MHz": {"HSE06": -7.59, "DD-PBE0": -7.62, "r²SCAN": -7.36, "PBEsol": -7.37}, "η_in_HSE06": 0.49}, {"nucleus": "¹⁷O", "count": 1, "place_Å": "-0.35 3.24 -1.17", "from_the_nearest_atom_with_the_most_spin_Å": 1.77, "neighbours": "2 Ge at 1.74 to 1.77 Å", "spin_on_each_atom": {"HSE06": 0.062, "DD-PBE0": 0.061, "r²SCAN": 0.063, "PBEsol": 0.066}, "spin_in_its_sphere_in_HSE06": {"s": 0.004, "p": 0.051}, "isotropic_a_MHz": {"HSE06": -33.1, "DD-PBE0": -33.2, "r²SCAN": -35.9, "PBEsol": -34.6}, "core's_part_of_a_in_HSE06_MHz": 8.45, "axial_b_MHz": {"HSE06": -11.0, "DD-PBE0": -10.9, "r²SCAN": -11.2, "PBEsol": -10.8}, "principal_values_in_HSE06_MHz": [-55.1, -22.5, -21.6], "axis_of_b_in_HSE06": "-0.45 0.86 -0.25", "quadrupole_coupling_eQVzz/h_MHz": {"HSE06": -7.42, "DD-PBE0": -7.46, "r²SCAN": -7.17, "PBEsol": -7.16}, "η_in_HSE06": 0.61}, {"nucleus": "¹⁷O", "count": 1, "place_Å": "2.15 -1.13 -1.28", "from_the_nearest_atom_with_the_most_spin_Å": 3.38, "neighbours": "1 Ge at 1.69 Å and 1 Y at 2.09 Å", "spin_on_each_atom": {"HSE06": 0.023, "DD-PBE0": 0.023, "r²SCAN": 0.022, "PBEsol": 0.022}, "spin_in_its_sphere_in_HSE06": {"s": 0.002, "p": 0.006}, "isotropic_a_MHz": {"HSE06": -16.3, "DD-PBE0": -16.1, "r²SCAN": -18.8, "PBEsol": -17.5}, "core's_part_of_a_in_HSE06_MHz": 0.62, "axial_b_MHz": {"HSE06": -1.25, "DD-PBE0": -1.29, "r²SCAN": -1.34, "PBEsol": -1.13}, "principal_values_in_HSE06_MHz": [-18.8, -15.3, -14.8], "axis_of_b_in_HSE06": "-0.38 0.79 -0.48", "quadrupole_coupling_eQVzz/h_MHz": {"HSE06": -6.45, "DD-PBE0": -6.47, "r²SCAN": -6.27, "PBEsol": -6.22}, "η_in_HSE06": 0.08}, {"nucleus": "¹⁷O", "count": 1, "place_Å": "2.66 2.21 0.78", "from_the_nearest_atom_with_the_most_spin_Å": 3.41, "neighbours": "2 Ge at 1.74 to 1.77 Å", "spin_on_each_atom": {"HSE06": 0.017, "DD-PBE0": 0.017, "r²SCAN": 0.016, "PBEsol": 0.016}, "spin_in_its_sphere_in_HSE06": {"s": 0.002, "p": 0.003}, "isotropic_a_MHz": {"HSE06": -13.2, "DD-PBE0": -12.7, "r²SCAN": -15.7, "PBEsol": -16.4}, "core's_part_of_a_in_HSE06_MHz": 0.32, "axial_b_MHz": {"HSE06": -0.92, "DD-PBE0": -0.96, "r²SCAN": -0.97, "PBEsol": -0.65}, "principal_values_in_HSE06_MHz": [-15.0, -12.3, -12.3], "axis_of_b_in_HSE06": "0.66 0.37 0.65", "quadrupole_coupling_eQVzz/h_MHz": {"HSE06": -7.31, "DD-PBE0": -7.34, "r²SCAN": -7.05, "PBEsol": -7.07}, "η_in_HSE06": 0.67}], "agreement_between_methods": {"about": "Each is against HSE06. The overlap is 1 − Σ|s − s′|/Σ(|s| + |s′|) over all atoms, and is 1 where their spins are the same. The counts and the mean are over the shells above that have a principal value of 5 MHz or more in HSE06, and the mean is of the changes' sizes, in the principal value whose axis lies nearest to that of HSE06's largest.", "DD-PBE0": {"overlap_of_the_atoms'_spins": 0.99, "shells_with_the_same_sign_of_a": "8 of 8", "same_strongest_shell": true, "mean_change_in_the_largest_principal_value_percent": 2}, "r²SCAN": {"overlap_of_the_atoms'_spins": 0.97, "shells_with_the_same_sign_of_a": "8 of 8", "same_strongest_shell": true, "mean_change_in_the_largest_principal_value_percent": 7}, "PBEsol": {"overlap_of_the_atoms'_spins": 0.92, "shells_with_the_same_sign_of_a": "8 of 8", "same_strongest_shell": true, "mean_change_in_the_largest_principal_value_percent": 8}}, "host_crystal": {"space_group": "P3_121", "primitive_cell_Å": ["4.9873 0.0000 0.0000", "-2.4936 4.3191 0.0000", "0.0000 0.0000 5.6746"], "supercell_matrix": [[0, 1, -2], [2, -1, 0], [-3, -2, 0]], "nearest_image_Å": 12.4}, "run_times": ["a rough start in PBEsol or PBEsol+U, an HSE06 relaxation, and the couplings in HSE06 and then in the three other methods, in VASP (126 atoms): 6,154 s on 16 vCPUs (Intel Xeon)."]}